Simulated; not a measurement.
{"formula": "YPt3P", "space_group": "I4mm", "property": "Bader charges", "method": {"name": "r²SCAN, with Bader's analysis of the density", "program": "our DFT code", "known_error": "In our tests on over 100 crystals, our DFT code's and VASP's mean charges of an element differed by 0.01 e in the median, and by about 0.3 e at most, in perchlorates, where our DFT code's match a calculation with all the electrons."}, "notes": ["Sites are numbered by element in the order of the structure's list, and are given only where an element's atoms differ by 0.05 e or more.", "A Bader charge is not an oxidation state: in a salt it's usually smaller, and in an alloy it also counts how the atoms share the space.", "Our own script averages the atoms' charges, and gives any maximum of the density on a bond between two like atoms of a non-metal or metalloid to those atoms.", "Electrons between the atoms, as in an electride, count as an atom's unless the density has a maximum there.", "The values leave out spin–orbit coupling."], "values": {"mean_charges_e": {"Y": 1.89, "Pt": -0.66, "P": 0.1}, "charges_of_unlike_sites_e": {"Pt1": -0.99, "Pt2": -0.5}, "mean_basin_volumes_Å3": {"Y": 14.2, "Pt": 19.8, "P": 12.9}}, "structure": {"cell": {"a": 3.981, "c": 10.926}, "sites": [["Y", "2a", 0, 0, 0], ["Pt", "2a", 0, 0, 0.418], ["Pt", "4b", 0, 0.5, 0.2374], ["P", "2a", 0, 0, 0.6216]], "relaxed_in": "r²SCAN", "starting_structure": "a calculated one from the Alexandria database"}, "ground_state": {"method": "r²SCAN", "program": "our DFT code", "energy_above_hull_meV_per_atom": 0, "magnetic_order": "none"}, "run_times": {"this_property": ["Our DFT code, r²SCAN single point with Bader charges (5 atoms, 972 k-points): 17 s on 4 vCPUs (Intel Xeon)."]}}